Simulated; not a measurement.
{"formula": "MnNb3Se6", "space_group": "P6_322", "property": "electric field gradients and quadrupole couplings", "method": {"name": "r²SCAN", "program": "dft", "known_error": "In our tests on 74 crystals, none a known magnet or with a U, 83 quadrupole couplings lay typically 10% from the measured ones, but small ones can be far off, and in four salts with nearly degenerate d orbitals Fe's Mössbauer splittings were mostly 1.6 to 3 times too large."}, "notes": ["The gradients are for atoms at rest. Vzz is the tensor's principal value of largest size. A coupling is the size of eQVzz/h, for the isotope's tabulated quadrupole moment Q (Stone, IAEA, INDC(NDS)-0833, 2021). A site's number counts its element's sites in the structure's order.", "The gradients are those of the magnetic state, whose order, uneven filling of the orbitals or slight distortion can give a site a gradient or an asymmetry that the structure's symmetry forbids. Where it makes a site's atoms differ, the largest is given. An NQR line leaves out the hyperfine field of that order, which would split it.", "The remaining notes are on the crystal's structure and ground state.", "Without a U, r²SCAN can turn an insulating sulfide or selenide with moments into a metal, as r²SCAN did GaV₄S₈ in our tests, though most such metals had no gap in HSE06 either.", "r²SCAN can give a metal moments that are too large, or that the real one lacks, and can choose the wrong order."], "caution": "Some of these results are doubtful; see the notes after them.", "values": {"sites": {"Mn": {"Vzz_1e21_V_per_m2": -2.6, "asymmetry": 0.0, "isotope": "55Mn", "quadrupole_coupling_size_MHz": 20.8, "highest_NQR_line_MHz": 6.23}, "Nb1": {"Vzz_1e21_V_per_m2": -3.96, "asymmetry": 0.0, "Vzz_axis": "along c", "isotope": "93Nb", "quadrupole_coupling_size_MHz": 30.6, "highest_NQR_line_MHz": 5.11}, "Nb2": {"Vzz_1e21_V_per_m2": -3.67, "asymmetry": 0.0, "Vzz_axis": "along c", "isotope": "93Nb", "quadrupole_coupling_size_MHz": 28.4, "highest_NQR_line_MHz": 4.73}, "Se": {"Vzz_1e21_V_per_m2": 5.78, "asymmetry": 0.75}}}, "structure": {"cell": {"a": 6.076, "c": 13.158}, "sites": [["Mn", "2c", "1/3", "2/3", 0.25], ["Nb", "2a", 0, 0, 0], ["Nb", "4f", "1/3", "2/3", 0.0008], ["Se", "12i", 0.006, 0.3337, 0.8744]], "relaxed_in": "r²SCAN", "starting_structure": "a calculated one from the Materials Cloud three-dimensional crystals database, as copied in the data set Massive Atomic Diversity"}, "ground_state": {"method": "r²SCAN", "program": "dft", "energy_above_hull_meV_per_atom": 0, "magnetic_order": "ferromagnetic"}, "notes_on_the_results": {"notes": ["By Löwdin's projections, Nb1's d orbitals hold 4.21 electrons, and dxy + dx²−y² − (dxz + dyz)/2 − dz² is +0.03, with z along the axis of Vzz; Nb2's d orbitals hold 4.21 electrons, and dxy + dx²−y² − (dxz + dyz)/2 − dz² is +0.02, with z along the axis of Vzz. These counts move charge from anions to cations, so they compare only between sites with like neighbours, and to about 0.03 electron. A positive imbalance makes Vzz more positive, but uneven p orbitals, which aren't counted, often outweigh it.", "At Mn and Se, a coarser mesh of k-points may change the gradient by up to a quarter, or by 0.04 × 10²¹ V/m² where it is small."]}, "run_times": {"this_property": ["r²SCAN single point with electric field gradients, 2 runs (20 atoms, spin-polarised): 2.3 min (240 k-points) and 3.4 min (432 k-points) on 16 vCPUs (AMD EPYC).", "r²SCAN single point (20 atoms, 240 k-points, spin-polarised): 2.5 min on 16 vCPUs (AMD EPYC).", "Together these used 2.2 vCPU-hours."]}}